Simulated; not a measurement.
{"formula": "RbUSe2F", "space_group": "P2_1/m", "property": "Bader charges", "method": {"name": "r²SCAN+rVV10, with Bader's analysis of the density", "program": "our DFT code", "known_error": "In our tests on over 100 crystals, our DFT code's and VASP's mean charges of an element differed by 0.01 e in the median, and by about 0.3 e at most, in perchlorates, where our DFT code's match a calculation with all the electrons."}, "notes": ["A Bader charge is not an oxidation state: in a salt it's usually smaller, and in an alloy it also counts how the atoms share the space.", "Our own script averages the atoms' charges, and gives any maximum of the density on a bond between two like atoms of a non-metal or metalloid to those atoms.", "The values leave out spin–orbit coupling.", "The remaining notes are on the crystal's structure and ground state.", "A partly filled 5f shell has several states in r²SCAN, and a calculation can end in one that is up to 0.1 eV per atom above the lowest, with another gap and another ranking of the magnetic orders.", "The ground state's moments on uranium are the spins alone, without the orbital moments that spin–orbit coupling brings. The real moments on uranium, and their order, may be quite different, or they may vanish.", "r²SCAN puts the filled 5f levels of uranium too high and the empty ones too low, so the real gap may be much wider than r²SCAN's.", "With spin–orbit coupling a gap in r²SCAN+rVV10 is usually too narrow, so it needn't be nearer the real one than the gap without.", "r²SCAN+rVV10 can choose the wrong magnetic order, or give one to a crystal that really has none."], "structure": {"cell": {"a": 7.76, "b": 4.251, "c": 9.263, "beta": 106.3}, "sites": [["Rb", "2e", 0.2029, 0.25, 0.3136], ["U", "2e", 0.3142, 0.25, 0.8244], ["Se", "2e", 0.675, 0.25, 0.3702], ["Se", "2e", 0.6959, 0.25, 0.9632], ["F", "2e", 0.0316, 0.25, 0.7573]], "relaxed_in": "r²SCAN+rVV10", "starting_structure": "a calculated one from the Alexandria database"}, "values": {"mean_charges_e": {"Rb": 0.85, "U": 2.15, "Se": -1.13, "F": -0.75}, "mean_basin_volumes_Å3": {"Rb": 28.1, "U": 20.5, "Se": 40.5, "F": 17.0}}, "ground_state": {"method": "r²SCAN+rVV10", "program": "our DFT code", "energy_above_hull_meV_per_atom": 0, "magnetic_order": "antiferromagnetic"}, "run_times": {"this_property": ["Our DFT code, r²SCAN+rVV10 single point with Bader charges (10 atoms, 288 k-points, spin-polarised): 3.7 min on 16 vCPUs (Intel Xeon)."]}}